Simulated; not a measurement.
{"formula": "Na3PtRh3O8", "space_group": "R-3m", "property": "effective masses", "method": {"name": "r²SCAN without spin–orbit coupling or phonons, as the bare bands' conductivity masses, averaged over each edge's carriers at 300 K", "program": "The DFT code and BoltzTraP2 26.3.1"}, "notes": ["A carrier's mass is the harmonic mean over directions.", "The distance to the next band is the least at one k-point, among the states within 0.1 eV of the edge.", "Spin–orbit coupling on its heavy atoms can change the masses markedly.", "Coordinates of k are in the reciprocal axes of the conventional cell.", "The remaining notes are on the crystal's structure and ground state.", "In our tests on compounds of Rh, Ir, Pd, Pt or Au with oxygen or a halogen, the gap in r²SCAN was typically 30 to 50% narrower than HSE06's, which may itself be too wide."], "caution": "Some of these results are doubtful; see the notes after them.", "values": {"electron_mass_mₑ": 1.4, "electron_masses_by_direction_mₑ": {"in the ab plane": 1.4, "along c": 1.4}, "electron_density_of_states_mass_mₑ": 3.6, "effective_density_of_conduction_states_at_300_K_per_cm3": 1.7e+20, "conduction_bottom_at": "near k = (0, 0.43, 1)", "distance_to_the_next_conduction_band_eV": 0.08, "hole_mass_mₑ": 7.4, "hole_masses_by_direction_mₑ": {"in the ab plane": 6.3, "along c": 11}, "hole_density_of_states_mass_mₑ": 16, "effective_density_of_valence_states_at_300_K_per_cm3": 1.7e+21, "valence_top_at": "near k = (0, 0.33, 1.17)", "distance_to_the_next_valence_band_eV": 0.15}, "structure": {"cell": {"a": 6.196, "c": 15.658}, "sites": [["Na", "9d", 0.5, 0, 0.5], ["Pt", "3a", 0, 0, 0], ["Rh", "9e", 0.5, 0, 0], ["O", "6c", 0, 0, 0.2668], ["O", "18h", 0.1646, 0.8354, 0.0646]], "relaxed_in": "r²SCAN", "starting_structure": "a calculated one from the Alexandria database"}, "ground_state": {"method": "r²SCAN", "program": "dft", "energy_above_hull_meV_per_atom": 15, "magnetic_order": "none"}, "notes_on_the_results": {"notes": ["The gap of these bands, 1.70 eV, is well under HSE06's with spin–orbit coupling, 3.20, but HSE06 can overstate the gaps of such compounds, so either may be the nearer."], "on_the_method": {"known_error": "We have no test on bands as narrow as its holes', whose masses depend strongly on the functional, and whose real carriers often hop as small polarons."}}, "run_times": {"this_property": ["r²SCAN single point with band energies, 3 runs (15 atoms, 4×4×4 k-mesh): from 7 s (bands at 44 k-points) to 11 s (bands at 2 k-points) on 4 vCPUs, summing to 26 s.", "r²SCAN single point with band energies, 4 runs (15 atoms, 4×4×4 k-mesh): from 9 s (bands at 221 k-points) to 15 s (bands at 320 k-points) on 16 vCPUs, summing to 45 s.", "BoltzTraP2, band interpolation and Boltzmann transport (15 atoms, 7 bands, 542 irreducible k-points): 21 s on 4 vCPUs (Intel Xeon).", "Together these used 15 vCPU-minutes."]}}